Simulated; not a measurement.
{"series": "Na through sheets with O in place of one chalcogen of the upper face", "what_changes": "the sheet", "about": "These values are gathered from the members' own records, and the series may have further members that aren't given here. A pair of members is compared in the methods that have both. The methods disagree on it if two put it in opposite orders, each by more than any stated margin, and it's otherwise too close to tell if one is within that margin. Signs are counted likewise. A percentage is null where the mean size is within the margin. Agreement between methods doesn't show that they're right.", "quantities": [{"quantity": "the barrier for one neutral atom to pass through, from where it lands on the upper face (0 where it falls into the opening; a low one can hide a deep trap, as it leaves out the energy to get away), in eV", "methods_and_checks": ["Plane-wave PAW DFT in our DFT code, on a neutral, free-standing sheet. r²SCAN+rVV10 (in TaS₂ and NbS₂, rev-vdW-DF2) relaxed the minima and paths, which the learned potential PET-MAD-S 1.6 proposed, and the other functionals are single points at its structures. The barriers are unchecked, as we found no measured one for a metal's passage through a known opening. Against related measurements, mostly on supported sheets or bulk crystals, r²SCAN+rVV10 missed two of our marks. Taking a top under the free atom's energy plus 0.3 eV as passable, it gave 4 of 5 reported outcomes (3 of them inferred with DFT's help), but not the only one that was blocked, Au at bilayer silica. For K on graphene it gave a binding 46% (0.46 eV) stronger, and a height just over 7% lower, than those on graphite, against marks of 25% and 7%. It met our marks on 6 bond lengths in graphene's holes (1.2% off on average; 4 are EXAFS fits of N-doped carbon powders) and on adatoms' sites and magnetism (5 of 6 right, but not Co's site). The search can miss a lower path or minimum. A second one, with other random starts and twice the effort, moved 5 of 58 random cases' barriers by over 0.1 eV: one down by 0.4 eV (53%), and four up by 8 to 14%. Another learned potential led DFT to a barrier over 0.1 eV lower in 2 of 27 (by 4 to 5%), and to such a deeper minimum in 1 of 28 (by 7% of its binding). Cells about twice as large moved 10 barriers by 0.05 eV on average (1.5% of their mean, but 45% of the smallest), and their binding energies by up to 7%, though the cases that depend most on the k-mesh weren't among them. In 4 cases VASP, on the same structures, differed by up to 0.02 eV in the barrier (at most 8%) and up to 0.13 eV in the binding energy (29% of that one)."], "members": [{"member": "monolayer 1H-MoSe₂", "r²SCAN+rVV10": 5.48, "HSE06+rVV10": 5.14, "rev-vdW-DF2": 5.36, "RPBE": 5.35}, {"member": "monolayer 1H-MoS₂", "r²SCAN+rVV10": 7.76, "HSE06+rVV10": 7.45, "rev-vdW-DF2": 7.64, "RPBE": 7.75}, {"member": "monolayer 1H-MoTe₂", "note": "Another proposed path gave no reliable top, and could be lower.", "r²SCAN+rVV10": 4.22, "HSE06+rVV10": 4.04, "rev-vdW-DF2": 4.16, "RPBE": 4.11}, {"member": "monolayer 1H-TaS₂", "rev-vdW-DF2": 5.09, "r²SCAN+rVV10": 5.29, "RPBE": 4.67}, {"member": "monolayer 1H-WSe₂", "r²SCAN+rVV10": 5.77, "HSE06+rVV10": 5.66, "rev-vdW-DF2": 5.68, "RPBE": 5.66}, {"member": "monolayer 1H-WS₂", "r²SCAN+rVV10": 8.43, "HSE06+rVV10": 8.32, "rev-vdW-DF2": 8.37, "RPBE": 8.53}], "agreement": {"margin": 0.1, "all methods": {"on_each_member's_sign": {"agree": 6, "disagree": 0}, "on_each_pair's_order": {"agree": 15, "disagree": 0}}, "rev-vdW-DF2 against r²SCAN+rVV10": {"on_each_member's_sign": {"agree": 6, "disagree": 0}, "on_each_pair's_order": {"agree": 15, "disagree": 0}, "mean_difference": -0.108, "mean_absolute_difference_as_percent_of_the_mean_size": 1.8, "mean_absolute_difference_in_changes_between_members_as_percent_of_their_mean_size": 3.2}, "RPBE against r²SCAN+rVV10": {"on_each_member's_sign": {"agree": 6, "disagree": 0}, "on_each_pair's_order": {"agree": 15, "disagree": 0}, "mean_difference": -0.147, "mean_absolute_difference_as_percent_of_the_mean_size": 2.9, "mean_absolute_difference_in_changes_between_members_as_percent_of_their_mean_size": 13.8}, "HSE06+rVV10 against r²SCAN+rVV10": {"on_each_member's_sign": {"agree": 5, "disagree": 0}, "on_each_pair's_order": {"agree": 10, "disagree": 0}, "mean_difference": -0.21, "mean_absolute_difference_as_percent_of_the_mean_size": 3.3, "mean_absolute_difference_in_changes_between_members_as_percent_of_their_mean_size": 6.2}}}, {"quantity": "the atom's binding energy in the deepest minimum that was found at the opening with the sheet's atoms in their places, from the free atom (positive where it binds), in eV", "methods_and_checks": ["Plane-wave PAW DFT in our DFT code, on a neutral, free-standing sheet. r²SCAN+rVV10 (in TaS₂ and NbS₂, rev-vdW-DF2) relaxed the minima and paths, which the learned potential PET-MAD-S 1.6 proposed, and the other functionals are single points at its structures. The barriers are unchecked, as we found no measured one for a metal's passage through a known opening. Against related measurements, mostly on supported sheets or bulk crystals, r²SCAN+rVV10 missed two of our marks. Taking a top under the free atom's energy plus 0.3 eV as passable, it gave 4 of 5 reported outcomes (3 of them inferred with DFT's help), but not the only one that was blocked, Au at bilayer silica. For K on graphene it gave a binding 46% (0.46 eV) stronger, and a height just over 7% lower, than those on graphite, against marks of 25% and 7%. It met our marks on 6 bond lengths in graphene's holes (1.2% off on average; 4 are EXAFS fits of N-doped carbon powders) and on adatoms' sites and magnetism (5 of 6 right, but not Co's site). The search can miss a lower path or minimum. A second one, with other random starts and twice the effort, moved 5 of 58 random cases' barriers by over 0.1 eV: one down by 0.4 eV (53%), and four up by 8 to 14%. Another learned potential led DFT to a barrier over 0.1 eV lower in 2 of 27 (by 4 to 5%), and to such a deeper minimum in 1 of 28 (by 7% of its binding). Cells about twice as large moved 10 barriers by 0.05 eV on average (1.5% of their mean, but 45% of the smallest), and their binding energies by up to 7%, though the cases that depend most on the k-mesh weren't among them. In 4 cases VASP, on the same structures, differed by up to 0.02 eV in the barrier (at most 8%) and up to 0.13 eV in the binding energy (29% of that one)."], "members": [{"member": "monolayer 1H-MoSe₂", "r²SCAN+rVV10": 1.72, "HSE06+rVV10": 1.68, "rev-vdW-DF2": 1.37, "RPBE": 1.0}, {"member": "monolayer 1H-MoS₂", "r²SCAN+rVV10": 1.91, "HSE06+rVV10": 1.88, "rev-vdW-DF2": 1.58, "RPBE": 1.22}, {"member": "monolayer 1H-MoTe₂", "note": "Another proposed path gave no reliable top, and could be lower.", "r²SCAN+rVV10": 1.89, "HSE06+rVV10": 2.04, "rev-vdW-DF2": 1.5, "RPBE": 1.17}, {"member": "monolayer 1H-TaS₂", "rev-vdW-DF2": 3.19, "r²SCAN+rVV10": 3.36, "RPBE": 2.88}, {"member": "monolayer 1H-WSe₂", "r²SCAN+rVV10": 1.28, "HSE06+rVV10": 1.2, "rev-vdW-DF2": 0.96, "RPBE": 0.56}, {"member": "monolayer 1H-WS₂", "r²SCAN+rVV10": 1.42, "HSE06+rVV10": 1.33, "rev-vdW-DF2": 1.11, "RPBE": 0.72}], "agreement": {"margin": 0.1, "all methods": {"on_each_member's_sign": {"agree": 6, "disagree": 0}, "on_each_pair's_order": {"agree": 14, "disagree": 0, "too_close_to_tell": 1}}, "rev-vdW-DF2 against r²SCAN+rVV10": {"on_each_member's_sign": {"agree": 6, "disagree": 0}, "on_each_pair's_order": {"agree": 14, "disagree": 0, "too_close_to_tell": 1}, "mean_difference": -0.312, "mean_absolute_difference_as_percent_of_the_mean_size": 16.1, "mean_absolute_difference_in_changes_between_members_as_percent_of_their_mean_size": 10.2}, "RPBE against r²SCAN+rVV10": {"on_each_member's_sign": {"agree": 6, "disagree": 0}, "on_each_pair's_order": {"agree": 14, "disagree": 0, "too_close_to_tell": 1}, "mean_difference": -0.672, "mean_absolute_difference_as_percent_of_the_mean_size": 34.8, "mean_absolute_difference_in_changes_between_members_as_percent_of_their_mean_size": 10.9}, "HSE06+rVV10 against r²SCAN+rVV10": {"on_each_member's_sign": {"agree": 5, "disagree": 0}, "on_each_pair's_order": {"agree": 9, "disagree": 0, "too_close_to_tell": 1}, "mean_difference": -0.018, "mean_absolute_difference_as_percent_of_the_mean_size": 4.7, "mean_absolute_difference_in_changes_between_members_as_percent_of_their_mean_size": 30.6}}}]}